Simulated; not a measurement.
{"reaction": "SiH3(NH2) → SiH2 + NH3", "what": "Reductive elimination of H–NH2 from aminosilane, in the gas", "ligands": {"NH2": "amido"}, "about": "Each species is calculated as one uncharged molecule in vacuum, in its lowest form found, whatever its form in a real solid, liquid or vapour. Molecules are chosen to fill series, and some have never been made.", "series": ["Reductive elimination of H–NH2 from MH3(NH2), in the gas", "Reductive elimination of H–X from SiH3X, in the gas"], "method": {"program": "The DFT code, in Gaussian basis sets, with all electrons and scalar relativity (X2C).", "structures": "Shapes, conformers and spins were searched with the learned potential OrbMol-v2. The lowest few of each spin were then relaxed in PBE0-D3(BJ), which also gave the harmonic vibrations. That used x2c-TZVPPall on C and H, and the energies' basis on other atoms.", "energies": "Single points on those structures, each with a search for lower electronic states, in x2c-TZVPPall (quadruple zeta from K on) with added diffuse functions, and with no counterpoise correction. Open shells are unrestricted, and so is a singlet where that lowers it. Each species has the spin that is lowest in ωB97M-V, which is the main method. ωB97M(2) is a double hybrid.", "CCSD(T)": "On restricted Hartree–Fock orbitals, in x2c-TZVPPall, plus MP2's change on going to x2c-QZVPPall with added diffuse functions. Hf to Hg instead have cc-pwCVTZ-PP and cc-pwCVQZ-PP, with core potentials. The valence is correlated, with any shells just under it, and the rest is frozen. It isn't extrapolated to a complete basis.", "thermal_terms": "An ideal gas at 1 bar, of rigid rotors with PBE0-D3(BJ)'s unscaled harmonic vibrations. The entropy of modes under about 100 cm⁻¹ is damped by Grimme's formula. Only one conformer counts, so entropies and free energies of floppy molecules are rough. All the methods share these terms, and the spin–orbit shift.", "charges_and_bond_orders": "Intrinsic charges and spin populations come from the DFT code's own form of intrinsic atomic orbitals, and bond orders are Wiberg–Mayer indices in similar orbitals.", "spin_orbit_coupling": "Only degenerate radicals' first-order lowering is counted, from their PBE0 orbitals, or for a free atom from the DFT code's built-in PBE atom."}, "check_against_measurements": "This reaction counts as unchecked, as the check had too few cases like it. On 16 measured enthalpies of reductive elimination (of H2, CH4, SiH4 or a halogen, mostly from groups 13 and 14), ωB97M-V is off by a mean of 11 kJ/mol (3.7%), and passes the marks that were set beforehand.", "check_of_the_search": "Of 139 random reactions that were searched again, with 2.5 times the effort and other random starts, 0 of 263 species and 2 of 32 saddles came out over 4 kJ/mol lower. The largest fall in a barrier was 41 kJ/mol (13%). The reaction enthalpies moved by a mean of 0.1 kJ/mol (0.04%). That leaves out 1 whose repeat hadn't ended.", "products_less_reactants": {"enthalpy_at_298_K_kJ_per_mol": {"ωB97M-V": 265.4, "PBE0-D3(BJ)": 276.5, "r²SCAN-D4": 286.6, "ωB97M(2)": 270.0, "CCSD(T)": 266.9}, "agreement": "The 5 values agree on its sign. They span 21 kJ/mol, or 8% of ωB97M-V's.", "its_parts_kJ_per_mol": {"ωB97M-V electronic energy": 269.9, "spin–orbit shift": 0.0, "PBE0-D3(BJ) zero-point energy": -10.8, "heating to 298 K": 6.4}, "PBE0-D3(BJ)_entropy_at_298_K_J_per_mol_K": 136, "ωB97M-V_Gibbs_energy_at_1_bar_kJ_per_mol": {"298 K": 225, "500 K": 198, "700 K": 171}, "D3(BJ)_dispersion's_part_of_PBE0's_value_kJ_per_mol": 4.2}, "barrier": {"path": "One step, in the reactant's spin, in which a hydrogen moves from the centre to the ligand, which leaves. No other mechanism was searched, and one may be faster.", "search": "It's the lowest found in 16 tries with the learned potential OrbMol-v2, refined in PBE0-D3(BJ). It was followed downhill to both sides in PBE0-D3(BJ) too.", "check_against_measurements": "This reaction counts as unchecked, as the check had too few cases like it. A check on 9 measured activation energies (of β-hydride elimination from alkyls of B, Al and Ga, and of the decay of SiH4, Si2H6 and GeH4) missed its marks, as only 5 gave a saddle in PBE0. With ωB97M-V added for such saddles, 9 of the same cases give one, and ωB97M-V is off by a mean of 10 kJ/mol (6.3%), and most on Si2H6, whose saddle lies under its products. Its changes between like molecules are 83% off, and too few are clear for a verdict.", "from_the_separate_reactants_to_the_saddle_without_tunnelling": {"enthalpy_at_298_K_kJ_per_mol": {"ωB97M-V": 301.1, "PBE0-D3(BJ)": 286.2, "r²SCAN-D4": 283.9, "ωB97M(2)": 307.9, "CCSD(T)": 305.2}, "agreement": "The 5 values agree on its sign. They span 24 kJ/mol, or 8% of ωB97M-V's.", "its_parts_kJ_per_mol": {"ωB97M-V electronic energy": 309.8, "spin–orbit shift": 0.0, "PBE0-D3(BJ) zero-point energy": -7.9, "heating to 298 K": -0.8}, "PBE0-D3(BJ)_entropy_at_298_K_J_per_mol_K": 0, "ωB97M-V_Gibbs_energy_at_1_bar_kJ_per_mol": {"298 K": 301, "500 K": 301, "700 K": 301}, "D3(BJ)_dispersion's_part_of_PBE0's_value_kJ_per_mol": -0.1}, "saddle_in_PBE0-D3(BJ)": {"imaginary_wavenumber_cm⁻¹": 1600, "breaking": [{"bond": "Si–H", "length_Å": 1.619, "order": 0.6}, {"bond": "Si–N", "length_Å": 1.887, "order": 0.85}], "forming": [{"bond": "N–H", "length_Å": 1.362, "order": 0.35}], "moving_hydrogen's_intrinsic_charge_e": 0.19, "centre's_intrinsic_charge_e": 0.3, "atoms_Å": "Si 0.000 0.000 0.000; H 1.028 -1.104 -0.587; H 0.475 1.364 -0.380; H -0.883 0.223 1.194; N 1.639 -0.739 0.574; H 2.482 -0.212 0.769; H 1.598 -1.590 1.116"}}, "rates": {"method": "Transition-state theory for this one path, with no tunnelling or recrossing. It's capped where the step or its reverse would outrun the collisions of hard spheres 5 Å across. It's the forward rate alone, in the high-pressure limit, so a small molecule at a reactor's pressure can be far slower, and a surface far faster. The rates aren't checked against measurements, and an error of 10 kJ/mol changes one 8-fold at 300 °C. The methods share their entropies, whose error can be tenfold too, and isn't in the spread.", "200 °C": {"log10_of_the_rate_per_s": {"ωB97M-V": -20.2, "PBE0-D3(BJ)": -18.6, "r²SCAN-D4": -18.3, "ωB97M(2)": -21.0, "CCSD(T)": -20.7}, "spread_across_methods_in_powers_of_ten": 2.7, "in_ωB97M-V": {"set_by": "the saddle", "ΔH_kJ_per_mol": 300, "log10_of_the_prefactor_of_exp(−ΔH/RT)_per_s": 12.9}}, "300 °C": {"log10_of_the_rate_per_s": {"ωB97M-V": -14.4, "PBE0-D3(BJ)": -13.0, "r²SCAN-D4": -12.8, "ωB97M(2)": -15.0, "CCSD(T)": -14.7}, "spread_across_methods_in_powers_of_ten": 2.2, "in_ωB97M-V": {"set_by": "the saddle", "ΔH_kJ_per_mol": 300, "log10_of_the_prefactor_of_exp(−ΔH/RT)_per_s": 13.0}}, "400 °C": {"log10_of_the_rate_per_s": {"ωB97M-V": -10.2, "PBE0-D3(BJ)": -9.1, "r²SCAN-D4": -8.9, "ωB97M(2)": -10.8, "CCSD(T)": -10.6}, "spread_across_methods_in_powers_of_ten": 1.9, "in_ωB97M-V": {"set_by": "the saddle", "ΔH_kJ_per_mol": 299, "log10_of_the_prefactor_of_exp(−ΔH/RT)_per_s": 13.0}}}, "species": [{"species": "SiH3(NH2)", "name": "aminosilane", "formula": "H5NSi", "spin": "singlet", "starts_relaxed": {"by the learned potential": 24, "by DFT, until clearly higher": 3}, "in_PBE0-D3(BJ)": {"bonds_to_the_centre": [{"ligand": "H", "count": 3, "distances_Å": {"Si–H": 1.485}, "bond_order": 0.94, "relaxed_force_constant_N_per_m": 283, "ligand's_intrinsic_charge_e": -0.14}, {"ligand": "NH2", "count": 1, "distances_Å": {"Si–N": 1.721}, "bond_order": 0.92, "relaxed_force_constant_N_per_m": 386, "ligand's_intrinsic_charge_e": -0.36}], "angles_degrees": {"H–Si–H": [107, 111], "H–Si–N": [108, 116]}, "centre's_charge_e": {"intrinsic": 0.81, "Bader": 2.83}, "dipole_moment_D": 1.26, "highest_filled_level_eV": -7.46, "orbital_gap_eV": 7.09, "zero_point_energy_kJ_per_mol": 131.9, "entropy_at_298_K_J_per_mol_K": 264, "strongest_harmonic_infrared_bands_[cm⁻¹,km/mol]": [[393, 173], [920, 143], [978, 249], [2172, 169], [2226, 208]], "atoms_Å": "Si 0.000 0.000 0.000; H -0.467 -1.001 -0.991; H 0.239 1.310 -0.655; H -1.098 0.192 0.994; N 1.500 -0.551 0.638; H 2.062 0.069 1.198; H 1.583 -1.497 0.972"}}, {"species": "SiH2", "name": "silylene", "formula": "H2Si", "spin": "singlet", "spins_tried": ["singlet", "triplet"], "starts_relaxed": {"by the learned potential": 14, "by DFT, until clearly higher": 6}, "in_PBE0-D3(BJ)": {"bonds_to_the_centre": [{"ligand": "H", "count": 2, "distances_Å": {"Si–H": 1.525}, "bond_order": 0.98, "relaxed_force_constant_N_per_m": 239, "ligand's_intrinsic_charge_e": -0.12}], "angles_degrees": {"H–Si–H": [91]}, "centre's_charge_e": {"intrinsic": 0.23, "Bader": 1.36}, "dipole_moment_D": 0.16, "highest_filled_level_eV": -6.89, "orbital_gap_eV": 3.77, "zero_point_energy_kJ_per_mol": 30.5, "entropy_at_298_K_J_per_mol_K": 208, "strongest_harmonic_infrared_bands_[cm⁻¹,km/mol]": [[1009, 74], [2042, 479]], "atoms_Å": "Si 0.000 0.000 0.000; H -1.239 -0.856 0.246; H 0.580 -1.053 -0.939"}}, {"species": "NH3", "name": "ammonia", "formula": "H3N", "smiles": "N", "spin": "singlet"}], "run_times": ["search over shapes, conformers and spins, with the learned potential OrbMol-v2, 3 runs (3 to 7 atoms): 11 to 56 s each on 4 vCPUs (AMD EPYC).", "PBE0-D3(BJ) relaxations and vibrations, in the DFT code, 3 runs (3 to 7 atoms): 7 to 23 s each on 4 vCPUs (AMD EPYC, Intel Xeon).", "single points in four functionals, with PBE0's charges and bond orders, in the DFT code, 4 runs (3 to 7 atoms): 11 to 49 s each on 4 vCPUs (AMD EPYC).", "CCSD(T) in a triple-zeta basis, and MP2 in a quadruple-zeta one, in the DFT code, 4 runs (3 to 7 atoms): 3 to 20 s each on 4 vCPUs (AMD EPYC).", "search for the saddle point, with the learned potential OrbMol-v2 (7 atoms): 58 s on 4 vCPUs (AMD EPYC).", "PBE0-D3(BJ) saddle search and vibrations, in the DFT code (7 atoms): 56 s on 4 vCPUs (AMD EPYC)."]}